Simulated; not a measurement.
{"formula": "Zr6Cu5Al", "space_group": "Immm", "property": "electric field gradients and quadrupole couplings", "method": {"name": "r²SCAN", "program": "our DFT code", "known_error": "In our tests on 74 crystals, none a known magnet or with a U, 83 quadrupole couplings lay typically 10% from the measured ones, but small ones can be far off, and in four salts with nearly degenerate d orbitals Fe's Mössbauer splittings were mostly 1.6 to 3 times too large."}, "notes": ["The gradients are for atoms at rest. Vzz is the tensor's principal value of largest size. A coupling is the size of eQVzz/h, for the isotope's tabulated quadrupole moment Q (Stone, IAEA, INDC(NDS)-0833, 2021). A site's number counts its element's sites in the structure's order.", "The gradients are those of the magnetic state, whose order, uneven filling of the orbitals or slight distortion can give a site a gradient or an asymmetry that the structure's symmetry forbids. Where it makes a site's atoms differ, the largest is given. An NQR line leaves out the hyperfine field of that order, which would split it.", "The remaining notes are on the crystal's structure and ground state.", "r²SCAN can give a metal moments that are too large, or that the real one lacks, and can choose the wrong order."], "caution": "Some of these results are doubtful; see the notes after them.", "structure": {"cell": {"a": 4.626, "b": 6.606, "c": 13.908}, "sites": [["Zr", "4g", 0, 0.2401, 0], ["Zr", "8l", 0, 0.2542, 0.3284], ["Cu", "2b", 0, 0.5, 0.5], ["Cu", "4i", 0, 0, 0.1628], ["Cu", "4j", 0.5, 0, 0.3448], ["Al", "2c", 0.5, 0.5, 0]], "relaxed_in": "r²SCAN", "starting_structure": "a calculated one from the Alexandria database"}, "values": {"sites": {"Zr1": {"Vzz_1e21_V_per_m2": 1.44, "asymmetry": 0.34, "isotope": "91Zr", "quadrupole_coupling_size_MHz": 6.14, "highest_NQR_line_MHz": 1.8}, "Zr2": {"Vzz_1e21_V_per_m2": 0.95, "asymmetry": 0.61, "isotope": "91Zr", "quadrupole_coupling_size_MHz": 4.05, "highest_NQR_line_MHz": 1.14}, "Cu1": {"Vzz_1e21_V_per_m2": 0.75, "asymmetry": 0.27, "Vzz_axis": "along a", "isotope": "63Cu", "quadrupole_coupling_size_MHz": 4.01, "highest_NQR_line_MHz": 2.03}, "Cu2": {"Vzz_1e21_V_per_m2": 0.35, "asymmetry": 0.79, "Vzz_axis": "along c", "isotope": "63Cu", "quadrupole_coupling_size_MHz": 1.88, "highest_NQR_line_MHz": 1.03}, "Cu3": {"Vzz_1e21_V_per_m2": 0.39, "asymmetry": 0.59, "Vzz_axis": "along b", "isotope": "63Cu", "quadrupole_coupling_size_MHz": 2.06, "highest_NQR_line_MHz": 1.09}, "Al": {"Vzz_1e21_V_per_m2": -0.42, "asymmetry": 0.43, "isotope": "27Al", "quadrupole_coupling_size_MHz": 1.5, "highest_NQR_line_MHz": 0.434}}}, "ground_state": {"method": "r²SCAN", "program": "our DFT code", "energy_above_hull_meV_per_atom": 75, "magnetic_order": "ferromagnetic"}, "repeats": [{"of": "a calculation of field gradients", "report": ["Electric field gradients at Cu, by VASP in r²SCAN, for the crystal at rest. Vzz is the tensor's principal value of largest size, in 10²¹ V/m², and η its asymmetry. C_Q is the size of eQVzz/h, for ⁶³Cu, which has spin 3/2 and Q = −220 mb. Every atom is held where it was in our DFT code's calculation of the field gradients.", "Cu1: Vzz = +0.71 along a and η = 0.32, so ⁶³Cu has C_Q = 3.75 MHz and its NQR line at 1.91 MHz.", "Cu2: Vzz = +0.34 along c and η = 0.75, so ⁶³Cu has C_Q = 1.80 MHz and its NQR line at 0.981 MHz. A coarser mesh of k-points changes it by 8%.", "Cu3: Vzz = +0.38 along b and η = 0.52, so ⁶³Cu has C_Q = 2.01 MHz and its NQR line at 1.05 MHz. A coarser mesh of k-points changes it by 5%.", "Of these sites Cu1 counts, since its gradient is the largest.", "Vzz at other sites: Zr1 +1.43, Zr2 +0.91, Al −0.46.", "In our tests in r²SCAN, gradients of under 10²¹ V/m² differed between the two codes by 0.09 × 10²¹ or more at one site in ten.", "The number of sites follows from the structure, which the repeat holds, so it isn't checked."]}], "notes_on_the_results": {"notes": ["At Cu2, a coarser mesh of k-points changes the gradient by 8%.", "At Cu3, a coarser mesh of k-points changes the gradient by 6%.", "By Löwdin's projections, Cu1's d orbitals hold 9.66 electrons, and dxy + dx²−y² − (dxz + dyz)/2 − dz² is +0.01, with z along the axis of Vzz; Cu2's d orbitals hold 9.64 electrons, and dxy + dx²−y² − (dxz + dyz)/2 − dz² is 0.00, with z along the axis of Vzz; Cu3's d orbitals hold 9.65 electrons, and dxy + dx²−y² − (dxz + dyz)/2 − dz² is 0.00, with z along the axis of Vzz. These counts move charge from anions to cations, so they compare only between sites with like neighbours, and to about 0.03 electron. A positive imbalance makes Vzz more positive, but uneven p orbitals, which aren't counted, often outweigh it.", "At Zr1, Zr2 and Al, a coarser mesh of k-points may change the gradient by up to a quarter, or by 0.04 × 10²¹ V/m² where it is small."]}, "run_times": {"this_property": ["Our DFT code, r²SCAN single point with electric field gradients, 2 runs (12 atoms, spin-polarised): 47 s (432 k-points) and 1.7 min (960 k-points) on 16 vCPUs (Intel Xeon).", "Our DFT code, r²SCAN single point (12 atoms, 432 k-points, spin-polarised): 84 s on 16 vCPUs (Intel Xeon).", "Together these used 62 vCPU-minutes."]}}